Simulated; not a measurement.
{"formula": "Zr3Ni7P4", "space_group": "C2/m", "property": "electric field gradients and quadrupole couplings", "method": {"name": "r²SCAN", "program": "our DFT code", "known_error": "In our tests on 74 crystals, 83 quadrupole couplings of various elements lay typically 10% from the measured ones, and within 25% four times in five, though small ones can be far off."}, "notes": ["The gradients are for atoms at rest. Vzz is the tensor's principal value of largest size. A coupling is the size of eQVzz/h, for the isotope's tabulated quadrupole moment Q (Stone, IAEA, INDC(NDS)-0833, 2021). A site's number counts its element's sites in the structure's order.", "The gradient at Ni1, Ni2, Ni3 and Ni4 is less sure than the known error says. In our repeats of gradients over 0.3 × 10²¹ V/m² that passed our other checks, our DFT code's and VASP's sizes differed by over a quarter at 17 of 48 sites of Ni and 12 of 44 of Ir, against 4% of all others."], "caution": "Some of these results are doubtful; see the notes after them.", "structure": {"cell": {"a": 14, "b": 3.668, "c": 8.574, "beta": 125.61}, "sites": [["Zr", "2a", 0, 0, 0], ["Zr", "4i", 0.3201, 0, 0.3232], ["Ni", "2c", 0, 0, 0.5], ["Ni", "4i", 0.1664, 0, 0.4258], ["Ni", "4i", 0.3116, 0, 0.9786], ["Ni", "4i", 0.49, 0, 0.7094], ["P", "4i", 0.1095, 0, 0.8253], ["P", "4i", 0.3401, 0, 0.7384]], "relaxed_in": "r²SCAN", "starting_structure": "a guess, made by putting other elements into another crystal's structure, and relaxing or resizing it with learned potentials"}, "values": {"sites": {"Zr1": {"Vzz_1e21_V_per_m2": -3.06, "asymmetry": 0.35, "isotope": "91Zr", "quadrupole_coupling_size_MHz": 13.0, "highest_NQR_line_MHz": 3.82}, "Zr2": {"Vzz_1e21_V_per_m2": 1.47, "asymmetry": 0.95, "isotope": "91Zr", "quadrupole_coupling_size_MHz": 6.24, "highest_NQR_line_MHz": 1.67}, "Ni1": {"Vzz_1e21_V_per_m2": 3.24, "asymmetry": 0.73, "Vzz_axis": "at 13° to its shortest bond (to P)", "isotope": "61Ni", "quadrupole_coupling_size_MHz": 12.7, "highest_NQR_line_MHz": 6.89}, "Ni2": {"Vzz_1e21_V_per_m2": 1.03, "asymmetry": 0.26, "Vzz_axis": "at 60° to its shortest bond (to P)", "isotope": "61Ni", "quadrupole_coupling_size_MHz": 4.05, "highest_NQR_line_MHz": 2.05}, "Ni3": {"Vzz_1e21_V_per_m2": 0.38, "asymmetry": 0.67, "Vzz_axis": "at 81° to its shortest bond (to P)", "isotope": "61Ni", "quadrupole_coupling_size_MHz": 1.5, "highest_NQR_line_MHz": 0.805}, "Ni4": {"Vzz_1e21_V_per_m2": -2.56, "asymmetry": 0.27, "Vzz_axis": "at 26° to its shortest bond (to P)", "isotope": "61Ni", "quadrupole_coupling_size_MHz": 10.0, "highest_NQR_line_MHz": 5.08}, "P1": {"Vzz_1e21_V_per_m2": 3.27, "asymmetry": 0.59}, "P2": {"Vzz_1e21_V_per_m2": 2.65, "asymmetry": 0.14}}}, "ground_state": {"method": "r²SCAN", "program": "our DFT code", "energy_above_hull_meV_per_atom": 0, "magnetic_order": "none"}, "notes_on_the_results": {"notes": ["By Löwdin's projections, Ni1's d orbitals hold 8.85 electrons, and dxy + dx²−y² − (dxz + dyz)/2 − dz² is +0.18, with z along the axis of Vzz; Ni2's d orbitals hold 8.90 electrons, and dxy + dx²−y² − (dxz + dyz)/2 − dz² is +0.05, with z along the axis of Vzz; Ni4's d orbitals hold 8.89 electrons, and dxy + dx²−y² − (dxz + dyz)/2 − dz² is −0.07, with z along the axis of Vzz. These counts move charge from anions to cations, so they compare only between sites with like neighbours, and to about 0.03 electron. A positive imbalance makes Vzz more positive, but uneven p orbitals, which aren't counted, often outweigh it.", "At Zr1, Zr2, P1 and P2, a coarser mesh of k-points may change the gradient by up to a quarter, or by 0.04 × 10²¹ V/m² where it is small.", "Where the asymmetry is near 1, Vzz's sign and axis say little."]}, "run_times": {"this_property": ["Our DFT code, r²SCAN single point with electric field gradients, 2 runs (14 atoms): 23 s (540 k-points) and 28 s (1,080 k-points) on 16 vCPUs (AMD EPYC).", "Our DFT code, r²SCAN single point (14 atoms, 540 k-points): 39 s on 16 vCPUs (Intel Xeon).", "Together these used 24 vCPU-minutes."]}}